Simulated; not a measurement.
{"formula": "Ta5Si3", "space_group": "I4/mcm", "property": "surface energy and work function", "of": {"face": "(1 1 0)", "terminations": ["2 Ta, with Si at 0.88 Å beneath it as cut", "Ta2Si2, with 2 Ta at 1.44 Å beneath it as cut"]}, "method": {"name": "r²SCAN on a slab", "program": "dft", "known_error": "In our r²SCAN tests, work functions were 0.2 eV too low on average and up to 0.7 (37 faces of 16 crystals), and five elements' mean surface energies within 21% of measurement; compounds' are untested."}, "notes": ["The surface stress is rough: in our test on one face of a metal, it went from 0.8 to 1.9 N/m with the mesh and the thickness.", "The cut breaks 27.9 Ta–Si (2.64 to 2.93 Å) and 27.9 Ta–Ta (2.89 to 3.16 Å) bonds per nm², for the two new faces together.", "The slab's two sides differ, so its energy and stress are their means, and any pair of numbers is in the order of the terminations.", "The slab is bare and stoichiometric. A learned potential (PET-OMat) chose its cut and starting positions, from which r²SCAN relaxed it, with its middle held. A reconstruction may have been missed, and no other thickness was tried.", "The values leave out spin–orbit coupling.", "The remaining notes are on the crystal's structure and ground state.", "A real form can lie above another if it is made at high pressure or temperature. DFT can also misrank two forms, as r²SCAN puts rutile above anatase, and hcp Co above bcc."], "caution": "The crystal's structure or ground state is in some doubt; see the notes after the results.", "structure": {"cell": {"a": 9.957, "c": 5.094}, "sites": [["Ta", "4b", 0, 0.5, 0.25], ["Ta", "16k", 0.0751, 0.2198, 0], ["Si", "4a", 0, 0, 0.25], ["Si", "8h", 0.1653, 0.6653, 0]], "relaxed_in": "r²SCAN", "starting_structure": "a measured one from the Crystallography Open Database", "slab": {"atoms": 32, "thickness_A": 14.1, "surface_cell": {"a": 5.09, "b": 7.49, "gamma": 70.1}}}, "values": {"mean_surface_energy_J_per_m2": 2.85, "work_function_eV": [4.16, 4.38], "mean_tensile_surface_stress_averaged_over_directions_N_per_m": 2.9, "outer_atoms_move_out_from_slab_middle_A": [{"Ta": -0.1}, {"Ta": -0.17, "Si": -0.05}]}, "ground_state": {"method": "r²SCAN", "program": "dft", "energy_above_hull_meV_per_atom": 53, "magnetic_order": "none"}, "notes_on_the_results": {"notes": ["Another cut of this face gives 2.71 J/m².", "The remaining notes are on the crystal's structure and ground state.", "The crystal lies 53 meV per atom above another structure of this formula, a measured one (COD 1528331) in space group I4/mcm too but with its atoms arranged differently.", "Spin–orbit coupling takes the ground state's density of states at the Fermi level from 0.42 to 0.33 per eV per atom."]}, "run_times": {"this_property": ["The learned potential PET-OMat, first guess at the structure, which DFT may not use (16 atoms): 14 s on 4 vCPUs (AMD EPYC).", "The learned potential PET-OMat, screening and relaxations of candidate slabs, 4 runs (at most 112 atoms): from 66 s (1 face) to 2.2 min (12 faces) on 16 vCPUs, summing to 6.0 min.", "r²SCAN relaxation in a fixed cell, 4 runs (cell with vacuum): from 33 s (32 atoms, 64 k-points, 6 steps) to 71 s (64 atoms, 20 k-points, 6 steps) on 16 vCPUs (AMD EPYC), summing to 3.3 min.", "r²SCAN single point, 7 runs: from 38 s (32 atoms, 121 k-points, cell with vacuum) to 93 s (32 atoms, 480 k-points) on 16 vCPUs (AMD EPYC), summing to 6.4 min.", "r²SCAN single point (16 atoms, 960 k-points): 70 s on 4 vCPUs (AMD EPYC).", "Together these used 4.3 vCPU-hours.", "These runs were for 4 cuts of its faces together."]}}